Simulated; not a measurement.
{"what": "The passage of one Ca atom through monolayer 1H-MoSe₂ with two Se vacancies, one in each face and as close as they can be.", "series": ["Metals through monolayer 1H-MoSe₂ with two Se vacancies, one in each face and as close as they can be (the metal changes)", "Ca through openings in monolayer 1H-MoSe₂ (the opening changes)", "Ca through sheets with two chalcogen vacancies, one in each face and as close as they can be (the sheet changes)"], "method": "Plane-wave PAW DFT in our DFT code, with a smooth cutoff about 450 eV, Gaussian smearing of 0.01 eV, a dipole correction and a search for lower electronic states at each minimum and top. Structures, and every value that names no other method, are from r²SCAN+rVV10 on Γ alone, at its own lattice constant. The values of HSE06+rVV10, rev-vdW-DF2, RPBE are single points at those structures, and not their own minima or saddles. HSE06's rVV10 has our DFT code's own fitted damping. RPBE has no dispersion. Each value under energies includes the change that r²SCAN+rVV10 gave on a Γ-centred 3×3 k-mesh. The periodic cell is neutral, with one guest, and the sheet free-standing, with no substrate, metal film or field. Energies are static, with no zero-point or thermal terms, and with collinear spin and no spin–orbit coupling.", "search": "The learned potential PET-MAD-S 1.6 proposed the structures: it dropped the atom on up to ten spots of each face (or of one, where they're alike) and put it at 16 random places in the sheet, all within 2.5 Å of the defect's middle, and relaxed 12 ways through, of which 2 had their minima relaxed in DFT. The minima and tops given here were then relaxed in r²SCAN+rVV10, with every atom free and the cell fixed, the tops by a climbing elastic band. The atom was also dropped into the widest channel in r²SCAN+rVV10 itself. The path is the lowest over all those hops, which may be joined through copies by symmetry. Hops that looked far lower than the highest weren't climbed. No path was tried on which the atom stays behind in place of one of the sheet's, so a lower route may exist.", "lab_check": "The barriers are unchecked, as we found no measured one for a metal's passage through a known opening. Against related measurements, mostly on supported sheets or bulk crystals, r²SCAN+rVV10 missed two of our marks. Taking a top under the free atom's energy plus 0.3 eV as passable, it gave 4 of 5 reported outcomes (3 of them inferred with DFT's help), but not the only one that was blocked, Au at bilayer silica. For K on graphene it gave a binding 46% (0.46 eV) stronger, and a height just over 7% lower, than those on graphite, against marks of 25% and 7%. It met our marks on 6 bond lengths in graphene's holes (1.2% off on average; 4 are EXAFS fits of N-doped carbon powders) and on adatoms' sites and magnetism (5 of 6 right, but not Co's site).", "known_errors": "The search can miss a lower path or minimum. A second one, with other random starts and twice the effort, moved 5 of 58 random cases' barriers by over 0.1 eV: one down by 0.4 eV (53%), and four up by 8 to 14%. Another learned potential led DFT to a barrier over 0.1 eV lower in 2 of 27 (by 4 to 5%), and to such a deeper minimum in 1 of 28 (by 7% of its binding). Cells about twice as large moved 10 barriers by 0.05 eV on average (1.5% of their mean, but 45% of the smallest), and their binding energies by up to 7%, though the cases that depend most on the k-mesh weren't among them. In 4 cases VASP, on the same structures, differed by up to 0.02 eV in the barrier (at most 8%) and up to 0.13 eV in the binding energy (29% of that one).", "definitions": "A minimum counts if the guest has pulled none of the sheet's atoms from its place and lies within 3.3 Å of the defect's axis, or else only where no other was found. A landing is the lowest such one that an atom dropped from that side relaxed into, which can lie within the sheet, or at which the proposed paths stopped at over 2.2 Å from the middle on that side, if the way from there has the same top. A barrier is the path's top over that landing, so it leaves out the energy to get away again afterwards. The binding energy is the free atom's and the empty sheet's, less that of the deepest minimum that counts, which needn't lie on the path. A height is over the sheet's middle plane, as that lies about the atom. The solid metal is fcc Ca.", "empty_sheet": {"cell": "Mo27Se52", "unstrained_lattice_constant_A": 3.304, "faces_are_alike": true, "widest_straight_channel_radius_to_the_nuclei_A": 1.78, "cell_moment_muB": {"r²SCAN+rVV10": 0.0, "HSE06+rVV10": 0.0, "rev-vdW-DF2": 0.0, "RPBE": 0.0}, "highest_filled_and_lowest_empty_level_from_the_upper_vacuum_eV": {"r²SCAN+rVV10": [-5.6, -4.43], "HSE06+rVV10": [-5.84, -4.25]}, "about": "This is the lowest form that was found from starts near the plain cut. One whose atoms have hopped to other sites could be lower.", "largest_move_as_the_opening_relaxed_A": 0.28}, "free_atom_moment_muB": {"r²SCAN+rVV10": 0.0, "HSE06+rVV10": 0.0, "rev-vdW-DF2": 0.0, "RPBE": 0.0}, "energies": {"barrier_from_above_eV": {"r²SCAN+rVV10": 3.59, "HSE06+rVV10": 2.99, "rev-vdW-DF2": 3.75, "RPBE": 3.97}, "binding_energy_eV": {"r²SCAN+rVV10": 3.59, "HSE06+rVV10": 3.52, "rev-vdW-DF2": 3.08, "RPBE": 2.51}, "top_over_the_free_atom_eV": {"r²SCAN+rVV10": -0.01, "HSE06+rVV10": -0.54, "rev-vdW-DF2": 0.67, "RPBE": 1.46}, "deepest_minimum_over_the_solid_metal_eV": {"r²SCAN+rVV10": -1.36}, "top_over_the_solid_metal_eV": {"r²SCAN+rVV10": 2.23}, "deepest_minimum_over_an_adatom_on_the_perfect_sheet_eV": {"r²SCAN+rVV10": -2.17, "HSE06+rVV10": -2.3, "rev-vdW-DF2": -2.06, "RPBE": -2.07}, "top_over_an_adatom_on_the_perfect_sheet_eV": {"r²SCAN+rVV10": 1.42, "HSE06+rVV10": 0.68, "rev-vdW-DF2": 1.69, "RPBE": 1.9}}, "agreement": {"barrier_from_above": "The 4 functionals span 0.98 eV (27% of r²SCAN+rVV10's value), and agree on the sign.", "binding_energy": "The 4 functionals span 1.08 eV (30% of r²SCAN+rVV10's value), and agree on the sign.", "top_over_the_free_atom": "The 4 functionals span 2.00 eV, and differ in sign."}, "rates": {"about": "log₁₀ of the passages a second of an atom at the upper landing, by Arrhenius's law with an assumed, and not calculated, attempt frequency of 10¹³ per second. It leaves out getting away on the far side, and the atom's leaving by easier ways.", "at_100_C": {"r²SCAN+rVV10": -35.5, "HSE06+rVV10": -27.4, "rev-vdW-DF2": -37.6, "RPBE": -40.6, "spread_in_decades": 13.2}, "at_400_C": {"r²SCAN+rVV10": -13.9, "HSE06+rVV10": -9.4, "rev-vdW-DF2": -15.1, "RPBE": -16.7, "spread_in_decades": 7.3}}, "landing_from_above": {"height_A": 2.6, "nearest_neighbours_A": {"Mo": [3.09, 3.14, 3.15], "Se": [3.15, 3.16]}, "guest_hirshfeld_moment_muB": 0.0, "guest_bader_charge_e": 1.46, "largest_move_of_a_sheet_atom_A": 0.21, "cell_moment_muB": {"r²SCAN+rVV10": 0.0, "HSE06+rVV10": 0.0, "rev-vdW-DF2": 0.0, "RPBE": 0.0}, "highest_filled_and_lowest_empty_level_from_the_upper_vacuum_eV": {"r²SCAN+rVV10": [-4.47, -3.76], "HSE06+rVV10": [-4.76, -3.56]}}, "top_of_the_path": {"height_A": -0.0, "nearest_neighbours_A": {"Mo": [2.58, 2.78, 2.78], "Se": [3.15, 3.15, 3.15, 3.15]}, "guest_hirshfeld_moment_muB": 0.0, "guest_bader_charge_e": 1.22, "sheet_bonds_opened": ["Mo–Mo from 2.82 to 5.18 Å", "Mo–Mo from 2.82 to 5.18 Å"], "sheet_bonds_made": ["Mo–Mo from 3.49 to 2.49 Å", "Mo–Mo from 3.49 to 2.49 Å", "Mo–Se from 4.40 to 2.61 Å", "Mo–Se from 4.40 to 2.61 Å"], "largest_move_of_a_sheet_atom_A": 1.96, "cell_moment_muB": {"r²SCAN+rVV10": 0.0, "HSE06+rVV10": 0.0, "rev-vdW-DF2": 0.0, "RPBE": 0.0}, "highest_filled_and_lowest_empty_level_from_the_upper_vacuum_eV": {"r²SCAN+rVV10": [-5.21, -4.64], "HSE06+rVV10": [-5.57, -4.63]}, "energy_of_bending_the_sheet_alone_eV": 3.84}, "path": {"about": "From above to below, in r²SCAN+rVV10, without the finer mesh. Energies count from the landing from above, and the images' include the smearing's entropy.", "steps": [{"minimum_eV": 0.0, "height_A": 2.6, "nearest_neighbours_A": {"Mo": [3.09, 3.14, 3.15], "Se": [3.15, 3.16]}}, {"hop": "climbed", "top_eV": 3.55, "images_height_A": [2.6, 2.32, 2.1, 1.17, -0.0, -1.15, -2.07, -2.31, -2.6], "images_eV": [0.0, 1.32, 2.09, 3.04, 3.55, 3.06, 2.11, 1.25, 0.0], "images_cell_moment_muB": [0.0, 0.0, 0.0, 0.0, 0.0, 0.0, 0.0, 0.0, 0.0]}, {"minimum_eV": 0.0, "height_A": -2.6, "nearest_neighbours_A": {"Mo": [3.09, 3.14, 3.15], "Se": [3.15, 3.16]}}], "crosses_this_far_from_the_axis_A": 1.0}, "structures": {"about": "Cartesian positions in Å, from r²SCAN+rVV10, of the guest and of 24 of the sheet's atoms about its way.", "cell": [[14.866, 8.583, 0.0], [-14.866, 8.583, 0.0], [0.0, 0.0, 17.0]], "empty": ["Mo 3.24 -1.87 0.00", "Mo 1.41 0.81 0.00", "Se 3.15 0.02 1.65", "Se 3.15 0.02 -1.65", "Mo 4.89 0.96 0.00", "Mo -1.41 0.81 0.00", "Mo -3.28 3.76 0.00", "Se -1.59 2.72 1.65", "Se -1.59 2.72 -1.65", "Mo 0.00 3.74 0.00", "Se 1.59 2.72 1.65", "Se 1.59 2.72 -1.65", "Mo 3.28 3.76 0.00", "Se 4.94 2.85 1.66", "Se 4.94 2.85 -1.66", "Mo -3.24 -1.87 0.00", "Se -1.56 -2.74 1.65", "Se -1.56 -2.74 -1.65", "Mo 1.62 -4.72 0.00", "Mo 0.00 -1.63 0.00", "Se 1.56 -2.74 1.65", "Se 1.56 -2.74 -1.65", "Se -3.15 0.02 1.65", "Se -3.15 0.02 -1.65"], "landing_from_above": ["Ca 0.18 0.10 2.57", "Mo 3.29 -1.84 -0.02", "Mo 1.53 0.89 -0.10", "Se 3.19 0.04 1.62", "Se 3.26 0.02 -1.69", "Mo 4.93 0.97 -0.01", "Mo -1.50 0.63 -0.04", "Mo -3.25 3.73 0.01", "Se -1.53 2.64 1.62", "Se -1.56 2.69 -1.64", "Mo 0.05 3.77 -0.02", "Se 1.63 2.75 1.62", "Se 1.65 2.82 -1.69", "Mo 3.31 3.79 -0.01", "Se 4.96 2.86 1.65", "Se 4.97 2.87 -1.67", "Mo -3.32 -1.92 -0.01", "Se -1.64 -2.76 1.67", "Se -1.65 -2.79 -1.69", "Mo 1.60 -4.68 0.01", "Mo -0.20 -1.62 -0.04", "Se 1.52 -2.65 1.62", "Se 1.55 -2.69 -1.64", "Se -3.20 -0.05 1.67", "Se -3.24 -0.03 -1.69"], "top_of_the_path": ["Ca 0.88 0.51 0.00", "Mo 3.38 -1.94 0.00", "Mo 3.11 1.79 0.00", "Se 3.48 -0.05 1.68", "Se 3.48 -0.05 -1.68", "Mo 5.34 0.70 0.00", "Mo -1.90 0.46 0.00", "Mo -3.20 3.65 0.00", "Se -1.51 2.51 1.60", "Se -1.51 2.51 -1.60", "Mo 0.01 3.90 0.00", "Se 1.70 3.04 1.68", "Se 1.70 3.04 -1.68", "Mo 3.27 4.27 0.00", "Se 4.90 2.83 1.60", "Se 4.90 2.83 -1.60", "Mo -3.51 -2.02 0.00", "Se -1.88 -2.90 1.75", "Se -1.88 -2.90 -1.75", "Mo 1.56 -4.60 0.00", "Mo -0.55 -1.88 0.00", "Se 1.42 -2.56 1.60", "Se 1.42 -2.56 -1.60", "Se -3.45 -0.18 1.75", "Se -3.45 -0.18 -1.75"]}, "run_times": ["relaxation with r²SCAN+rVV10 in our DFT code (3 atoms): 7 s on 8 vCPUs (AMD EPYC).", "starting structures, relaxed by the learned potential PET-MAD-S 1.6 (79 atoms): 41 s on 4 vCPUs (AMD EPYC).", "r²SCAN+rVV10 relaxations in our DFT code, with searches for lower electronic states, 18 runs (79 to 80 atoms): 153 to 540 s each on 16 vCPUs (AMD EPYC, Intel Xeon).", "a search for resting places and paths, by the learned potential PET-MAD-S 1.6 (80 atoms): 934 s on 8 vCPUs (Intel Xeon).", "r²SCAN+rVV10 climbing elastic band in our DFT code, with a search for lower electronic states at its top, 4 runs (80 atoms): 1,131 to 7,117 s each on 16 vCPUs (AMD EPYC, Intel Xeon).", "single points in our DFT code, with searches for lower electronic states, by r²SCAN+rVV10, rev-vdW-DF2, RPBE, 4 runs (1 to 80 atoms): 50 to 1,850 s each on 16 vCPUs (AMD EPYC, Intel Xeon).", "HSE06+rVV10 single point in our DFT code, started from r²SCAN+rVV10's, with searches for lower electronic states, 3 runs (1 to 80 atoms): 21 to 74 s each on one H100.", "single points in our DFT code, with searches for lower electronic states, by r²SCAN+rVV10 (79 atoms): 567 s on 16 vCPUs (AMD EPYC).", "HSE06+rVV10 single point in our DFT code, started from r²SCAN+rVV10's, with searches for lower electronic states (79 atoms): 49 s on one H200.", "r²SCAN+rVV10 relaxation of the solid metal in our DFT code (1 atoms): 23 s on 8 vCPUs (AMD EPYC)."]}